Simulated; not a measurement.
{"formula": "LaMgON", "space_group": "Pca2_1", "property": "band gap", "method": {"name": "HSE06, without phonons or spin–orbit coupling, but for the values that name the coupling", "program": "dft", "known_error": "In our tests on 150 semiconductors to which it gave 1 to 4 eV, HSE06 missed the measured gap by 0.3 eV on average, and was up to about 1 eV too narrow in ionic ones."}, "notes": ["Coordinates of k are in the reciprocal axes of the conventional cell."], "values": {"band_gap_eV": 2.54, "gap_type": "indirect, but nearly direct", "valence_top_at": "Γ", "conduction_bottom_at": "zone-boundary point k = (0, 0.5, 0)", "least_direct_gap_eV": 2.56, "least_direct_gap_at": "zone-boundary point k = (0, 0.5, 0)", "band_gap_with_spin_orbit_eV": 2.51}, "structure": {"cell": {"a": 5.748, "b": 8.114, "c": 5.39}, "sites": [["La", "4a", 0.0286, 0.1527, 0], ["Mg", "4a", 0.0659, 0.6023, 0.0156], ["O", "4a", 0.1163, 0.5799, 0.3775], ["N", "4a", 0.0457, 0.1484, 0.473]], "relaxed_in": "r²SCAN", "starting_structure": "a calculated one from the Open Quantum Materials Database"}, "ground_state": {"method": "r²SCAN", "program": "dft", "energy_above_hull_meV_per_atom": 87, "band_gap_eV": 1.83, "magnetic_order": "none"}, "notes_on_the_results": {"notes": ["The gap with spin–orbit coupling is HSE06's, less the 0.03 eV that the coupling takes from the gap in r²SCAN on this structure."]}, "run_times": {"this_property": ["HSE06 single point with band energies (16 atoms, 54 k-points, bands at 5 k-points): 52 s on 16 vCPUs (AMD EPYC).", "r²SCAN+SOC single point with band energies (16 atoms, 36 k-points, with a search for the band edges over many further k-points): 75 s on 16 vCPUs (AMD EPYC).", "Together these used 34 vCPU-minutes.", "Of these, the runs added for a study of the band edges with spin–orbit coupling (methods run: r²SCAN+SOC) used 20 vCPU-minutes.", "A calculation may also rest on runs that weren't added for it."]}}